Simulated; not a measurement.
{"formula": "BaMg2", "space_group": "P6_3/mmc", "property": "surface energy and work function", "of": {"face": "(1 0 -1 0)", "termination": "Ba2Mg, with 2 Mg at 0.98 Å beneath it as cut"}, "method": {"name": "r²SCAN on a slab", "program": "dft", "known_error": "In our r²SCAN tests, work functions were 0.2 eV too low on average and up to 0.7 (37 faces of 16 crystals), and five elements' mean surface energies within 21% of measurement; compounds' are untested."}, "notes": ["The surface stress is rough: in our test on one face of a metal, it went from 0.8 to 1.9 N/m with the mesh and the thickness.", "The cut breaks 22.7 Ba–Mg (3.80 to 3.92 Å), 5.7 Ba–Ba (4.03 Å) and 5.7 Mg–Mg (3.48 Å) bonds per nm², for the two new faces together.", "The slab is bare and stoichiometric. A learned potential (PET-OMat) chose its cut and starting positions, from which r²SCAN relaxed it. A reconstruction may have been missed, and no other thickness was tried."], "caution": "The crystal's structure or ground state is in some doubt; see the notes after the results.", "values": {"surface_energy_J_per_m2": 0.48, "work_function_eV": 2.34, "tensile_surface_stress_averaged_over_directions_N_per_m": 0.4, "outer_atoms_move_out_from_slab_middle_A": {"Mg": -0.14, "Ba": 0.04}}, "structure": {"cell": {"a": 6.679, "c": 10.549}, "sites": [["Ba", "4f", "1/3", "2/3", 0.0557], ["Mg", "2a", 0, 0, 0], ["Mg", "6h", 0.8402, 0.6804, 0.25]], "relaxed_in": "r²SCAN", "starting_structure": "a measured one from the Crystallography Open Database", "slab": {"atoms": 24, "thickness_A": 11.6, "surface_cell": {"a": 6.68, "b": 10.55, "gamma": 90.0}}}, "ground_state": {"method": "r²SCAN", "program": "dft", "energy_above_hull_meV_per_atom": 0, "magnetic_order": "none"}, "notes_on_the_results": {"notes": ["The remaining notes are on the crystal's structure and ground state.", "Learned potentials relaxed some other structures of this formula and put them higher, and DFT didn't calculate them, so one may still be lower."]}, "run_times": {"this_property": ["The learned potential PET-OMat, first guess at the structure, which DFT may not use (12 atoms): 8 s on 4 vCPUs (AMD EPYC).", "The learned potential PET-OMat, screening and relaxations of candidate slabs, 3 runs (at most 112 atoms): from 21 s (1 face) to 3.8 min (12 faces) on 16 vCPUs, summing to 5.2 min.", "r²SCAN relaxation in a fixed cell, 5 runs (cell with vacuum): from 14 s (12 atoms, 36 k-points, 4 steps) to 1.9 min (36 atoms, 18 k-points, 4 steps) on 16 vCPUs (AMD EPYC), summing to 4.9 min.", "r²SCAN single point, 9 runs: from 8 s (12 atoms, 567 k-points) to 2.5 min (36 atoms, 45 k-points, cell with vacuum) on 16 vCPUs (AMD EPYC), summing to 8.1 min.", "r²SCAN single point (12 atoms, 81 k-points, cell with vacuum): 30 s on 4 vCPUs (AMD EPYC).", "Together these used 4.9 vCPU-hours.", "These runs were for 5 cuts of its faces together."]}}